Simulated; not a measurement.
{"material": "amorphous SiO₂/largely crystalline HfO₂ with an oxide layer of 50% Tc and 50% Yb", "family": "dipole layers between amorphous silica and largely crystalline hafnia", "design": {"dopant": "Tc", "codopant": "Yb", "share": 50}, "added_cations_1e14_per_cm2": {"Tc": 3.63, "Yb": 3.63}, "method": "Learned potentials made this structure. NEP89 quenched the two films, and PET-MAD relaxed them, and then, with every mass set to 25 u, melted the middle of the stack at 5000 K, held it at 3200 K for 4.5 ps, cooled it to 1400 K in 9 ps and then to 100 K, and relaxed it. r²SCAN in VASP at 420 eV (PAW, Γ point, dipole correction) then relaxed it for up to 12 steps, towards 0.12 eV/Å. Atoms tagged 0 stayed where the potentials put them, and those tagged 2 moved as one body. A threshold shift is the vacuum step of a blank, which is the same stack with a layer of HfO₂, less this stack's. The learned potential is poor for open 4f shells, so it melted Lu in place of Yb, and only the DFT relaxation tells the two apart. There Yb is trivalent, with its 4f electrons held in the core, so their levels are left out of the gap. In trials with Tc alone, no chain of bonds joined the silica to the hafnia in 8 of 11 cells. The shift of such a cell is that of two separate faces with the oxide between them, and not of a bonded gate stack. Our DFT code has no PAW file of Eu, Gd or Yb with 4f in the core, so VASP calculated these cells. The undoped ones are our DFT code's.", "check_against_measurements": "This method missed its check: for six elements, differences between mean shifts were 0.32 V off, where 0.25 was allowed and predicting no change gives 0.44. That supports a large change's direction, and not its size. The other quantities are unchecked. No measured shift was compared for Tc. No measured shift was compared for Yb.", "limits": "There is no silicon channel, gate metal or fixed charge, and the layer was put at the interface by hand. The potentials have no explicit long-range electrostatics. PET-MAD's energies favour large dipoles more than r²SCAN's do, so it probably exaggerates differences between layers. The slab's free faces can set its gap. The melt's height is fixed by an assumed volume for each oxide, which the added thickness mostly repeats.", "note": "This is one small glass. Its step scatters from glass to glass by 0.6 to 1.2 V, depending on the layer, so only the mean of many is a prediction. A state's shares are of its weight inside VASP's PAW spheres, and another division would give other shares.", "zero_of_the_shifts": "The blank only adds HfO₂ to HfO₂, which should shift nothing, yet its vacuum step lies 0.26 ± 0.05 V from that of the stack with no layer, for an unknown cause. So the zero of these shifts is unsure by about that much, and those from the blank were mostly more negative than the measured ones.", "r2SCAN": {"vacuum_step_hafnia_less_silica_eV": -1.278, "slab_gap_eV": 0.258, "highest_filled_state_shares": {"O": 0.94, "Si": 0.0, "Hf": 0.05, "Tc": 0.0, "Yb": 0.0}, "lowest_empty_state_shares": {"O": 0.34, "Si": 0.0, "Hf": 0.01, "Tc": 0.59, "Yb": 0.06}, "threshold_shift_V": -0.546, "largest_force_left_eV_per_angstrom": 0.387, "dopants": {"Tc": {"effective_coordination_number": 3.99, "oxygen_bond_angstrom": 1.726, "share_of_its_oxygens_on_Si": 0.0, "share_of_its_oxygens_on_Hf": 0.44}, "Yb": {"effective_coordination_number": 4.54, "oxygen_bond_angstrom": 2.159, "share_of_its_oxygens_on_Si": 0.41, "share_of_its_oxygens_on_Hf": 0.29}}, "Si_O_Si_bridges": 45, "oxygens_on_one_Si": 6, "O_O_bonds": 0}, "structure_from_the_learned_potentials": {"cell_angstrom": [10.5, 10.5, 31.0], "elements": "O Si O O O O O O Si Si O O O Si O O O Si O O Si O O O Si Si O Si Si Si Si O O O O O O Si Si O Si O Si O O O O O Si Si O O O Si O O O Si O O Si O Si O O Si Si O O O O O Hf O O O Hf O O O O O O O O O Hf O Hf O O O O O O O Hf O O O O O Hf O Hf O O O Hf O Hf Hf Hf O O O Hf O Hf Hf O O O Hf Hf O Hf O Hf O O Hf O O O Hf O Hf Hf Hf O Hf O O O Tc O O Tc O O O Yb O O O Yb O O O Tc O O Yb Yb O O O Tc O O O", "tags": "1100001100011111010100011011000110001000100101011100010010010101011010002121112222112222121221221112211112122222121211112112212221221111121221111111111111111111111111111111", "positions_angstrom": [[10.302, 3.665, 12.588], [0.866, 1.062, 9.476], [7.84, 9.416, 5.816], [8.157, 5.403, 7.605], [1.144, 0.239, 6.062], [3.814, 4.537, 5.803], [7.332, 9.437, 10.239], [6.482, 1.181, 10.003], [5.002, 1.686, 6.338], [2.759, 5.348, 6.766], [5.724, 2.92, 5.592], [1.232, 1.413, 12.965], [4.564, 9.91, 10.015], [3.441, 10.46, 11.056], [7.731, 7.108, 10.929], [6.083, 8.842, 12.402], [7.448, 3.324, 9.114], [9.276, 6.747, 10.572], [1.737, 1.59, 8.185], [3.42, 9.321, 12.268], [8.158, 5.497, 5.978], [0.932, 2.723, 5.864], [3.029, 6.828, 6.184], [9.298, 5.286, 9.835], [9.704, 7.823, 13.241], [9.995, 9.21, 8.868], [9.983, 8.13, 10.079], [0.866, 2.649, 11.966], [6.322, 9.556, 6.382], [4.019, 7.942, 6.8], [8.679, 4.283, 8.655], [5.29, 5.694, 10.168], [10.012, 6.589, 12.036], [1.177, 5.092, 6.664], [6.14, 9.698, 8.0], [0.122, 8.522, 5.82], [9.404, 4.556, 15.373], [4.744, 5.787, 8.662], [5.435, 4.437, 6.047], [9.903, 0.354, 8.918], [5.422, 5.426, 11.814], [5.652, 0.36, 5.722], [0.051, 3.935, 6.442], [6.911, 5.092, 12.324], [9.838, 3.474, 7.837], [4.711, 3.127, 9.944], [8.956, 8.503, 7.856], [1.982, 0.142, 10.321], [4.63, 8.305, 12.907], [6.031, 2.51, 9.239], [4.578, 7.365, 8.236], [5.369, 8.294, 5.968], [9.338, 4.465, 5.488], [7.44, 8.581, 11.586], [8.583, 6.984, 5.577], [2.973, 9.179, 6.709], [0.26, 2.112, 10.516], [1.333, 9.26, 6.666], [5.412, 1.902, 7.883], [2.274, 3.328, 11.391], [9.041, 8.372, 6.234], [3.952, 1.374, 11.709], [1.845, 1.586, 6.565], [8.709, 8.929, 12.524], [5.596, 4.886, 7.609], [3.842, 2.978, 11.34], [6.095, 10.185, 9.537], [3.397, 1.702, 6.155], [0.49, 8.597, 13.765], [3.217, 5.222, 8.348], [0.969, 8.95, 8.223], [6.674, 5.241, 5.348], [6.322, 7.693, 25.226], [1.925, 0.963, 20.051], [10.278, 5.954, 25.599], [4.497, 8.552, 14.485], [7.795, 0.32, 21.123], [9.632, 0.839, 20.571], [2.22, 9.451, 25.646], [5.025, 9.442, 25.595], [2.538, 4.195, 23.822], [10.319, 4.206, 23.636], [3.075, 9.596, 22.033], [8.822, 5.999, 22.017], [2.22, 5.945, 25.64], [7.794, 0.696, 23.835], [6.32, 0.694, 25.222], [7.466, 9.447, 25.652], [1.925, 4.3, 21.73], [10.325, 0.698, 23.639], [5.693, 1.254, 16.135], [10.27, 2.458, 25.59], [2.544, 0.696, 23.831], [5.551, 8.794, 17.756], [5.075, 7.688, 23.637], [7.797, 7.7, 23.841], [0.181, 2.346, 19.797], [5.419, 5.176, 14.589], [7.181, 9.535, 19.657], [5.068, 4.192, 23.629], [2.214, 2.45, 25.641], [5.515, 0.675, 20.708], [2.095, 0.116, 18.184], [8.74, 9.287, 22.042], [2.85, 4.722, 18.389], [10.327, 7.712, 23.646], [8.327, 9.625, 16.76], [7.791, 4.202, 23.829], [3.658, 5.945, 24.112], [7.461, 2.447, 25.641], [8.909, 5.95, 24.125], [1.07, 4.199, 25.219], [4.996, 5.91, 20.379], [5.074, 0.689, 23.634], [3.133, 6.382, 19.381], [5.023, 5.938, 25.591], [5.032, 9.58, 19.568], [0.954, 2.507, 21.803], [2.632, 7.835, 20.957], [9.922, 7.631, 21.45], [5.019, 2.446, 25.588], [9.322, 3.729, 20.099], [4.778, 7.941, 20.71], [1.076, 7.7, 25.229], [1.071, 0.699, 25.224], [9.069, 7.118, 19.703], [3.66, 9.446, 24.118], [7.466, 5.943, 25.65], [8.904, 2.451, 24.116], [3.627, 2.821, 21.953], [10.276, 9.458, 25.61], [3.655, 2.446, 24.111], [0.159, 9.663, 17.966], [2.926, 9.082, 19.253], [6.605, 6.299, 19.205], [8.153, 5.271, 20.292], [0.732, 1.639, 17.917], [6.316, 4.195, 25.217], [1.446, 0.357, 21.84], [8.913, 9.451, 24.13], [2.545, 7.698, 23.834], [5.484, 2.708, 21.102], [1.639, 3.942, 19.747], [2.551, 10.249, 16.162], [9.638, 7.071, 16.801], [9.842, 5.391, 16.81], [6.174, 2.254, 18.902], [4.106, 5.834, 16.916], [5.647, 5.419, 16.218], [0.862, 9.019, 21.108], [4.164, 0.64, 18.162], [4.629, 6.75, 12.432], [8.823, 4.996, 13.164], [6.148, 3.882, 16.88], [6.855, 6.625, 16.413], [8.75, 4.838, 17.991], [4.642, 9.757, 16.147], [4.389, 4.094, 19.568], [1.019, 5.039, 17.234], [6.395, 4.616, 21.13], [9.583, 0.269, 17.082], [8.714, 1.501, 17.859], [8.91, 6.846, 14.212], [7.588, 7.964, 18.248], [1.432, 10.339, 14.241], [3.542, 5.818, 21.932], [7.294, 2.166, 21.773], [3.636, 3.075, 17.207], [5.146, 2.184, 17.523], [4.546, 4.106, 12.248], [10.225, 0.653, 15.527], [1.106, 6.351, 21.39]]}, "structure_after_r2SCAN": {"cell_angstrom": [10.5, 10.5, 31.0], "elements": "O Si O O O O O O Si Si O O O Si O O O Si O O Si O O O Si Si O Si Si Si Si O O O O O O Si Si O Si O Si O O O O O Si Si O O O Si O O O Si O O Si O Si O O Si Si O O O O O Hf O O O Hf O O O O O O O O O Hf O Hf O O O O O O O Hf O O O O O Hf O Hf O O O Hf O Hf Hf Hf O O O Hf O Hf Hf O O O Hf Hf O Hf O Hf O O Hf O O O Hf O Hf Hf Hf O Hf O O O Tc O O Tc O O O Yb O O O Yb O O O Tc O O Yb Yb O O O Tc O O O", "tags": "1100001100011111010100011011000110001000100101011100010010010101011010002121112222112222121221221112211112122222121211112112212221221111121221111111111111111111111111111111", "positions_angstrom": [[10.367, 3.526, 12.64], [0.878, 1.037, 9.463], [7.84, 9.416, 5.816], [8.157, 5.403, 7.605], [1.144, 0.239, 6.062], [3.814, 4.537, 5.803], [7.343, 9.43, 10.266], [6.49, 1.165, 10.004], [5.002, 1.686, 6.338], [2.759, 5.348, 6.766], [5.724, 2.92, 5.592], [1.331, 1.234, 12.907], [4.596, 9.852, 10.037], [3.453, 10.42, 11.035], [7.736, 7.092, 10.94], [6.081, 8.798, 12.408], [7.448, 3.324, 9.114], [9.28, 6.738, 10.561], [1.737, 1.59, 8.185], [3.409, 9.264, 12.264], [8.158, 5.497, 5.978], [0.932, 2.723, 5.864], [3.029, 6.828, 6.184], [9.296, 5.27, 9.845], [9.691, 7.737, 13.251], [9.995, 9.21, 8.868], [9.975, 8.134, 10.086], [0.916, 2.518, 11.988], [6.322, 9.556, 6.382], [4.019, 7.942, 6.8], [8.679, 4.283, 8.655], [5.293, 5.649, 10.153], [10.022, 6.551, 12.019], [1.177, 5.092, 6.664], [6.14, 9.698, 8.0], [0.122, 8.522, 5.82], [9.686, 4.45, 15.21], [4.744, 5.787, 8.662], [5.435, 4.437, 6.047], [9.903, 0.354, 8.918], [5.455, 5.34, 11.773], [5.652, 0.36, 5.722], [0.051, 3.935, 6.442], [6.957, 4.966, 12.189], [9.838, 3.474, 7.837], [4.718, 3.085, 9.964], [8.956, 8.503, 7.856], [2.01, 0.104, 10.29], [4.636, 8.21, 12.856], [6.042, 2.495, 9.235], [4.578, 7.365, 8.236], [5.369, 8.294, 5.968], [9.338, 4.465, 5.488], [7.456, 8.559, 11.6], [8.583, 6.984, 5.577], [2.973, 9.179, 6.709], [0.278, 2.056, 10.535], [1.333, 9.26, 6.666], [5.412, 1.902, 7.883], [2.304, 3.235, 11.432], [9.041, 8.372, 6.234], [3.997, 1.302, 11.73], [1.845, 1.586, 6.565], [8.714, 8.882, 12.565], [5.596, 4.886, 7.609], [3.872, 2.91, 11.36], [6.115, 10.168, 9.536], [3.397, 1.702, 6.155], [0.518, 8.454, 13.768], [3.217, 5.222, 8.348], [0.969, 8.95, 8.223], [6.674, 5.241, 5.348], [6.695, 7.516, 24.941], [2.19, 0.816, 19.784], [10.651, 5.777, 25.315], [4.475, 8.407, 14.436], [8.049, 0.208, 20.993], [9.721, 0.763, 20.162], [2.593, 9.273, 25.362], [5.398, 9.264, 25.311], [2.912, 4.018, 23.538], [10.692, 4.029, 23.351], [3.558, 9.478, 21.717], [9.182, 5.872, 21.751], [2.594, 5.767, 25.356], [8.167, 0.519, 23.55], [6.693, 0.516, 24.938], [7.839, 9.269, 25.368], [2.105, 4.167, 21.562], [10.698, 0.52, 23.354], [5.962, 1.182, 16.015], [10.643, 2.28, 25.305], [2.917, 0.518, 23.547], [5.796, 8.794, 17.675], [5.448, 7.51, 23.353], [8.17, 7.523, 23.557], [0.455, 2.2, 19.608], [5.756, 5.231, 14.426], [7.373, 9.329, 19.634], [5.441, 4.015, 23.345], [2.587, 2.272, 25.357], [5.828, 0.669, 20.449], [2.218, -0.153, 17.995], [9.127, 9.161, 21.78], [3.114, 4.615, 18.242], [10.7, 7.534, 23.362], [8.601, 9.482, 16.659], [8.164, 4.024, 23.545], [4.032, 5.767, 23.828], [7.834, 2.269, 25.356], [9.282, 5.773, 23.841], [1.444, 4.021, 24.935], [5.318, 5.759, 20.15], [5.447, 0.511, 23.35], [3.432, 6.266, 19.184], [5.396, 5.76, 25.307], [5.286, 9.443, 19.509], [1.223, 2.3, 21.574], [2.965, 7.638, 20.792], [10.246, 7.519, 21.199], [5.392, 2.268, 25.304], [9.702, 3.662, 19.924], [5.078, 7.747, 20.531], [1.45, 7.523, 24.945], [1.444, 0.522, 24.939], [9.395, 7.009, 19.457], [4.033, 9.268, 23.833], [7.839, 5.766, 25.366], [9.277, 2.273, 23.831], [3.917, 2.574, 21.732], [10.649, 9.281, 25.326], [4.028, 2.269, 23.827], [0.411, 9.492, 17.743], [3.233, 8.936, 19.043], [6.901, 6.196, 19.002], [8.487, 5.169, 20.041], [0.897, 1.436, 17.71], [6.69, 4.017, 24.933], [1.909, 0.23, 21.619], [9.286, 9.273, 23.845], [2.918, 7.521, 23.55], [5.8, 2.645, 20.991], [1.962, 3.784, 19.586], [2.846, 10.208, 16.048], [10.027, 6.902, 16.558], [10.154, 5.233, 16.652], [6.48, 2.163, 18.656], [4.338, 5.68, 16.717], [5.912, 5.372, 16.066], [1.258, 8.889, 20.989], [4.434, 0.657, 18.077], [4.656, 6.669, 12.386], [8.869, 4.888, 13.078], [6.441, 3.831, 16.672], [7.044, 6.624, 16.353], [9.021, 4.741, 17.821], [4.898, 9.638, 15.995], [4.695, 3.95, 19.348], [1.314, 4.802, 17.075], [6.732, 4.501, 20.877], [9.83, 0.203, 16.846], [8.887, 1.503, 17.367], [8.835, 6.742, 14.154], [7.872, 7.912, 18.122], [1.707, 10.09, 14.061], [3.828, 5.628, 21.684], [7.602, 2.067, 21.625], [3.942, 3.015, 16.969], [5.342, 2.042, 17.381], [4.567, 4.047, 12.269], [10.452, 0.492, 15.278], [1.412, 6.192, 21.158]]}, "run_times": ["melt and quench of 2 cells with the learned potential PET-MAD, 64 runs (172 atoms): 3,918 to 6,129 s each on 4 vCPUs (AMD EPYC).", "r²SCAN relaxation in VASP, 125 runs (172 atoms): 1,512 to 23,569 s each on 16 vCPUs (AMD EPYC, Intel Xeon).", "HSE06 single point in VASP, 4 runs (172 atoms): 1,584 to 2,868 s each on 16 vCPUs (AMD EPYC).", "r²SCAN relaxation in VASP, with no result as it passed its time limit, 2 runs: 24,004 s each on 16 vCPUs (AMD EPYC)."]}